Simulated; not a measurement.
{"formula": "La3Ni3Sn", "space_group": "P6_3/m", "property": "orbital make-up of the electronic states", "method": {"name": "r²SCAN, with Löwdin's projections of the states", "program": "our DFT code", "known_error": "In our tests on 61 crystals, our DFT code and VASP agreed within 0.05 eV on a centre and 1 point on a share nine times in ten, but another choice of orbitals often changes a share by 10 to 60% of itself, and typically moves a centre by 0.1 eV, or by 0.3 for an early metal's d and 0.7 for a metal's p."}, "notes": ["Our DFT code projects the states on free atoms' orbitals, made orthogonal by Löwdin's method, and our own script averages over energy, so counts and shares are approximate.", "A shell's centre is the mean energy of the middle 80% of its filled states, over all its element's atoms, and its marks are the means around their 10% and 90% points. Its count includes its share of the bonds, so a formally empty shell has one too.", "Energies are from the Fermi level, and states are counted down to −12 eV, or −17 for La 5d, Sn 5s and Sn 5p. A shell may have gaps between its marks, so its centre is a mean and needn't be a level. Weight in a distant band can pull a mark far out, and the centre too.", "Densities of states are of both spins, and are converged to about 5%, except beside narrow peaks and in dips. Those at the Fermi level are averaged over about 0.1 eV, so beside a steep edge they take in its tail.", "The rest of the states lies in shells that aren't named, such as most elements' outer s, or in no orbital, as between the atoms. Most metals' empty p shells aren't projected on, so their neighbours' counts and shares take in part of that weight.", "The d shell of La is wide enough to take in part of the neighbours' states, so its weight in the filled states and at the Fermi level can be too high.", "The f shell of La is empty in the free atom, so its count is mixed in from other states, and its weight in the filled states and at the Fermi level depends much on the projection.", "These states are calculated without spin–orbit coupling, which would split Sn 5p."], "values": {"filled_shells": {"La 5d": {"electrons_per_atom": 2.2, "centre_eV": -1.76, "lower_mark_eV": -4.5, "upper_mark_eV": -0.4}, "La 4f": {"electrons_per_atom": 0.2, "centre_eV": -1.35, "lower_mark_eV": -3.1, "upper_mark_eV": -0.3}, "Ni 3d": {"electrons_per_atom": 8.8, "centre_eV": -1.87, "lower_mark_eV": -3.3, "upper_mark_eV": -0.8}, "Sn 5s": {"electrons_per_atom": 1.5, "centre_eV": -6.9, "lower_mark_eV": -7.3, "upper_mark_eV": -5.5}, "Sn 5p": {"electrons_per_atom": 3.0, "centre_eV": -1.5, "lower_mark_eV": -2.6, "upper_mark_eV": -0.5}}, "states_at_the_fermi_level_per_eV_per_atom": 0.6, "mean_states_per_eV_per_atom_in_ranges_from_the_fermi_level": {"−1.5 to 0 eV": 1.63, "−0.3 to 0 eV": 0.71, "0 to 0.3 eV": 0.51, "0 to 1.5 eV": 0.88}, "shares_at_the_fermi_level_percent": {"La 5d": 42, "Ni 3d": 26, "Sn 5p": 12, "La 4f": 4, "the rest": 16}, "states_at_the_fermi_level_per_eV_per_atom_of_its_element": {"La 5d": 0.59, "La 4f": 0.056, "Ni 3d": 0.36, "Sn 5s": 0.016, "Sn 5p": 0.49}}, "structure": {"cell": {"a": 9.812, "c": 4.119}, "sites": [["La", "6h", 0.3684, 0.0577, 0.25], ["Ni", "6h", 0.0171, 0.8662, 0.25], ["Sn", "2c", "1/3", "2/3", 0.25]], "relaxed_in": "r²SCAN", "starting_structure": "a calculated one from the Alexandria database"}, "ground_state": {"method": "r²SCAN", "program": "our DFT code", "energy_above_hull_meV_per_atom": 34, "magnetic_order": "none"}, "notes_on_the_results": {"notes": ["Within 1.5 eV of the Fermi level the density of states, per eV and atom and averaged over about 0.1 eV, is highest (3.38) at −1.15 eV. It stays above half of that from −1.48 to −0.78 eV. Within 1.5 eV of the Fermi level it is lowest (0.50) at +0.20 eV."]}, "run_times": {"this_property": ["Our DFT code, r²SCAN single point with density of states (14 atoms, 225 k-points, 1,024-point k-mesh for the density of states): 30 s on 16 vCPUs (AMD EPYC)."]}}